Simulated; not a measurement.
{"formula": "FePt8Zn2", "space_group": "C2/m", "property": "orbital make-up of the electronic states", "method": {"name": "r²SCAN, with Löwdin's projections of the states", "program": "our DFT code", "known_error": "In our tests on 61 crystals, our DFT code and VASP agreed within 0.05 eV on a centre and 1 point on a share nine times in ten, but another choice of orbitals often changes a share by 10 to 60% of itself, and typically moves a centre by 0.1 eV, or by 0.3 for an early metal's d and 0.7 for a metal's p."}, "notes": ["Our DFT code projects the states on free atoms' orbitals, made orthogonal by Löwdin's method, and our own script averages over energy, so counts and shares are approximate.", "A shell's centre is the mean energy of the middle 80% of its filled states, over all its element's atoms, and its marks are the means around their 10% and 90% points. Its count includes its share of the bonds, so a formally empty shell has one too.", "In our tests against measurement (in arXiv:1505.05245 and arXiv:2007.11150), r²SCAN put the d states of Zn and Cd 1.6 to 3.2 eV too high.", "Energies are from the Fermi level, and states are counted down to −12 eV, or −17 for Zn 3d. A shell may have gaps between its marks, so its centre is a mean and needn't be a level. Weight in a distant band can pull a mark far out, and the centre too.", "Densities of states are of both spins, and are converged to about 5%, except beside narrow peaks and in dips. Those at the Fermi level are averaged over about 0.1 eV, so beside a steep edge they take in its tail.", "The rest of the states lies in shells that aren't named, such as most elements' outer s, or in no orbital, as between the atoms. Most metals' empty p shells aren't projected on, so their neighbours' counts and shares take in part of that weight.", "These states are calculated without spin–orbit coupling, which would split Pt 5d.", "The remaining notes are on the crystal's structure and ground state.", "r²SCAN puts the magnetic metals Cr, Fe and Co too low in energy beside many of their compounds, so one that has been made can seem unstable, most of all where that element is among its competing phases.", "r²SCAN can give a metal moments that are too large, or that the real one lacks, and can choose the wrong order."], "caution": "The crystal's structure or ground state is in some doubt; see the notes after the results.", "structure": {"cell": {"a": 13.914, "b": 3.942, "c": 6.165, "beta": 106.4}, "sites": [["Fe", "2a", 0, 0, 0], ["Pt", "4i", 0.0957, 0, 0.4505], ["Pt", "4i", 0.1792, 0, 0.9196], ["Pt", "4i", 0.3604, 0, 0.8091], ["Pt", "4i", 0.4544, 0, 0.2727], ["Zn", "4i", 0.2752, 0, 0.3574]], "relaxed_in": "r²SCAN", "starting_structure": "a calculated one from the Alexandria database"}, "values": {"filled_shells": {"Fe 3d": {"electrons_per_atom": 6.4, "centre_eV": -3.93, "lower_mark_eV": -5.9, "upper_mark_eV": -1.1}, "Pt 5d": {"electrons_per_atom": 9.1, "centre_eV": -3.44, "lower_mark_eV": -6.1, "upper_mark_eV": -1.0}, "Zn 3d": {"electrons_per_atom": 10.0, "centre_eV": -7.35, "lower_mark_eV": -7.7, "upper_mark_eV": -6.1}}, "states_at_the_fermi_level_per_eV_per_atom": 0.8, "mean_states_per_eV_per_atom_in_ranges_from_the_fermi_level": {"−1.5 to 0 eV": 0.92, "−0.3 to 0 eV": 0.7, "0 to 0.3 eV": 0.67, "0 to 1.5 eV": 0.57}, "shares_at_the_fermi_level_percent": {"Pt 5d": 75, "Fe 3d": 12, "the rest": 13}, "states_at_the_fermi_level_per_eV_per_atom_of_its_element": {"Fe 3d": 1.02, "Pt 5d": 0.82, "Zn 3d": 0.013}}, "ground_state": {"method": "r²SCAN", "program": "our DFT code", "energy_above_hull_meV_per_atom": 59, "magnetic_order": "ferromagnetic", "kind_of_order_is_decided_in_this_method": false}, "notes_on_the_results": {"notes": ["Within 1.5 eV of the Fermi level the density of states, per eV and atom and averaged over about 0.1 eV, is highest (1.23) at the lower end of that range. Within 1.5 eV of the Fermi level it is lowest (0.38) at the upper end of that range.", "The remaining notes are on the crystal's structure and ground state.", "The magnetic order is undecided, since the lowest states are too close to rank with confidence."]}, "run_times": {"this_property": ["Our DFT code, r²SCAN single point with density of states (11 atoms, 486 k-points, 3,179-point k-mesh for the density of states, spin-polarised): 3.5 min on 16 vCPUs (Intel Xeon)."]}}